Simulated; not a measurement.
{"formula": "HgCr2S4", "space_group": "Fd-3m", "property": "the optical frequencies, with the atoms that move in each", "method": {"name": "lattice dynamics at Γ, starting from the crystal as relaxed in OFR2", "program": "VASP 6.6.1", "run_in": "OFR2", "as_run": ["VASP calculated the vibrations at Γ from displacements in OFR2, for the relaxed crystal, in its magnetic order."], "in_general": "The harmonic frequencies at the zone centre of the primitive cell are calculated in the ground state's own method and magnetic order, for a metal or an insulator. They leave out the longitudinal shift, anharmonicity and the rest of the zone, so they can't show that a crystal is stable. Against 15 or more crystals' measurements, r²SCAN's and HSE06's highest frequency was typically 2 or 3% off, more if soft. Our DFT code gives the force constants, or VASP the forces on displaced atoms, from which our own scripts take them. The scripts impose the crystal's symmetry and the acoustic sum rule, and find the modes.", "caveats": ["The ground state's runs didn't search the filling of the open d or f shell, so a state of lower energy, perhaps with a gap, may have been missed."]}, "values": {"lowest_optical_vibration_at_Γ_in_cm⁻¹": 65, "highest_vibration_at_Γ_without_the_longitudinal_shift_in_cm⁻¹": 385}, "structure": {"origin_choice": 2, "cell": {"a": 10.222}, "sites": [["Hg", "8a", 0.125, 0.125, 0.125], ["Cr", "16d", 0.5, 0.5, 0.5], ["S", "32e", 0.2662, 0.2662, 0.2662]], "relaxed_in": "OFR2", "starting_structure": "a calculated one from the Materials Project"}, "notes_on_the_results": {"notes": ["VASP calculated the vibrations at Γ from displacements in OFR2, for the relaxed crystal, in its magnetic order.", "Optical vibrations at Γ in cm⁻¹, each with the element that has the largest share of its kinetic energy: 65 (×3, 97% Hg), 74 (×3, 47% Hg), 127 (×3, 54% Cr), 203 (×2, 73% Cr), 234 (×3, 63% Cr), 238 (×3, 100% S), 256 (×2, 100% S), 270 (×3, 99% S), 298 (×2, 73% S), 301 (×3, 54% S), 304 (84% Cr), 325 (×3, 53% Cr), 334 (×3, 98% S), 361 (×3, 65% S), 379 (84% S), 385 (100% S).", "Each element's frequency in cm⁻¹, if one of its atoms moved in every primitive cell, all in step, with the other atoms held, as a root mean square over sites and directions: Hg 83, Cr 253 and S 282. The root mean square of all the frequencies at Γ, with the three acoustic ones as zero, is 254 cm⁻¹."]}, "run_times": {"this_calculation": ["VASP, OFR2 forces in one displaced cell for Γ phonons, 4 runs (14 atoms, 7×7×7 k-mesh, spin-polarised): 45 min to 3.7 h each on 16 vCPUs (AMD EPYC), summing to 9.8 h."]}}